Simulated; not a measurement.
{"formula": "Nb3O7F", "space_group": "Cmmm", "property": "relaxed structure and formation energy", "method": {"name": "r²SCAN", "program": "dft", "known_error": "On oxides and halides in our tests, it missed measured formation enthalpies by 0.07 eV per atom and volumes by 1% on average. Its competing phases and elements may have used any of our builds. Put on one zero, their energies agreed within 0.13 meV per atom in nine of ten, but about one magnetic run in fifty ended in another state."}, "notes": ["A learned potential took the relaxation's first steps, and DFT finished it. No distortion of lower symmetry was looked for, except any that an order of spins or orbitals brings, so the crystal may be unstable against one.", "The hull is built from a list of measured and predicted phases of these elements, in the same method. Most of those were relaxed by a learned potential and then loosely by DFT, which in a few left the potential's cell as it was.", "In our tests the cohesive energies of 22 transition metals missed by 0.4 eV per atom on average, and a compound carries its elements' errors in proportion.", "A label such as Nb1 counts that element's sites, in the structure's order.", "The formation energy is relative to bcc Nb, O₂ molecules and F₂ molecules.", "The relaxed crystal is itself among the listed phases, one from the Materials Project.", "The gap in r²SCAN is typically 20 to 30% too narrow, by our tests."], "structure": {"cell": {"a": 6.457, "b": 10.72, "c": 3.84}, "sites": [["Nb", "2a", 0, 0, 0], ["Nb", "4i", 0, 0.3017, 0], ["O", "2d", 0, 0, 0.5], ["O", "4j", 0, 0.315, 0.5], ["O", "8p", 0.1911, 0.1462, 0], ["F", "2b", 0.5, 0, 0]], "relaxed_in": "r²SCAN", "before_relaxation": {"source": "a calculated one from the Materials Project", "space_group": "Cmmm", "cell": {"a": 6.554, "b": 10.87, "c": 3.911}, "sites": [["Nb", "2a", 0, 0, 0], ["Nb", "4i", 0, 0.3012, 0], ["O", "2d", 0, 0, 0.5], ["O", "4j", 0, 0.3108, 0.5], ["O", "8p", 0.1919, 0.1461, 0], ["F", "2b", 0.5, 0, 0]]}}, "values": {"formation_energy_eV_per_atom": -2.949, "energy_above_hull_meV_per_atom": 16, "cohesive_energy_eV_per_atom": 6.59, "band_gap_eV": 2.06, "gap_is_direct": false, "least_direct_gap_eV": 2.8, "density_g_per_cm3": 5.12, "volume_Å3_per_atom": 12.08, "magnetic_order": "none", "dimensions_of_bonding": 3, "is_polar": false, "nearest_neighbours_Å": {"Nb–O": 1.92, "Nb–F": 2.13}, "neighbours": {"Nb1": "6 O (2 at 1.92 and 4 at 1.99 Å) [NbO₆ octahedron, angles 76 to 104°]", "Nb2": "6 O (2 at 1.93 and 4 at 2.07 Å) and 1 F at 2.13 Å [NbO₆F pentagonal bipyramid]", "O1": "2 Nb at 1.92 Å (180° apart)", "O2": "2 Nb at 1.93 Å (171° apart)", "O3": "3 Nb (1 at 1.99 and 2 at 2.07 Å)", "F": "2 Nb at 2.13 Å (180° apart)"}, "shortest_distances_of_other_pairs_Å": {"Nb–Nb": 3.23}, "lowest_mixture_of_other_formulas": [{"formula": "Nb2O5", "space_group": "C2/c", "share_of_atoms": 0.636, "formation_energy_eV_per_atom": -2.889, "structure_is_from": "the Materials Project"}, {"formula": "NbO2F", "space_group": "P3_121", "share_of_atoms": 0.364, "formation_energy_eV_per_atom": -3.098, "structure_is_from": "our own calculations"}], "energy_above_that_mixture_meV_per_atom": 16}, "measured": ["Measured: band gap 3.39 eV (powder, UV-Vis diffuse reflectance).", "Measured: density 4.37 g/cm³ (orthorhombic, calculated from X-ray cell)."], "notes_on_the_results": {"notes": ["Through its 6 O, Nb1 shares edges with 2 Nb, and corners with 6 Nb (Nb–O–Nb 144 to 180°). Through its 6 O and 1 F, Nb2 shares edges with 3 Nb, and corners with 5 Nb.", "Another structure of this formula, one built by analogy with a form of Np₃O₇F, in space group Cm, lies 15 meV per atom below the crystal. That structure has a formation energy of −2.963 eV per atom and 12.3 Å³ per atom, and is listed with 11 atoms in its primitive cell. On its own mesh of k-points, that structure's gap is 3.0 eV in r²SCAN.", "No moments survive from a start with parallel spins.", "The band gap is indirect, from the zone-boundary point k = (0, 1, 0.5) to the zone-boundary point k = (0.5, 0.5, 0). The least direct gap lies at the zone-boundary point k = (0.5, 0.5, 0). Here k is in the reciprocal axes of the conventional cell."]}, "run_times": {"relaxation_and_ground_state": ["The learned potential PET-MAD, first guess at the structure, which DFT may not use (11 atoms): 13 s on 4 vCPUs (AMD EPYC).", "r²SCAN single point, 2 runs (11 atoms): 5 s (72 k-points, spin-polarised) and 8 s (288 k-points) on 4 vCPUs.", "r²SCAN relaxation (11 atoms, 72 k-points, 5 steps): 6 s on 4 vCPUs (Intel Xeon 6975P-C).", "r²SCAN single point with band energies, 2 runs (11 atoms, 72 k-points): 8 s (bands at 37 k-points) and 11 s (bands at 86 k-points) on 4 vCPUs (AMD EPYC).", "Together these used 3.4 vCPU-minutes."]}}